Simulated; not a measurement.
{"property": "formation energy and charge levels of a defect in a 2D semiconductor or insulator", "host": "monolayer GeSe (puckered)", "formula": "GeSe", "defect": "a vacancy on a site of Ge beside a vacancy on a site of Se across the layer", "symbol": "v_Ge–v_Se(across)", "series": ["Atoms on a site of Ge, beside a vacancy on a site of Se across the layer, in monolayer GeSe, with what is put in changing", "Monolayers with a vacancy on the site of a cation beside a vacancy on the site of an anion across the layer, with the host changing"], "method": "Plane-wave PAW DFT in our DFT code, on a free-standing monolayer that repeats only in its plane, with no symmetry and no vibrations. r²SCAN+rVV10 made 75 rough relaxations in a cell of 48 sites at one k-point, from different sites, remade bonds, random moves and net spins, and from the lowest neutral shapes among 120 relaxations in a learned potential. The search had no starts from the learned potential PET-MAD. In 3,051 other cases its starts gave a neutral form over 0.1 eV (4% of a typical gap) below the other first starts' in 1.0%, and such a form of another defect in 2.4%. That test covered only neutral states. r²SCAN+rVV10 relaxed the lowest few at each charge in the main cell of 100 sites at Γ, and HSE06, which has no dispersion here, relaxed the lowest few of those, and each charge's shape at the next. r²SCAN+rVV10 also tried HSE06's lowest. rev-vdW-DF2 relaxed only r²SCAN+rVV10's lowest, or failing that HSE06's. Each of these three functionals has its own lattice, which is held. Forces were brought under 0.025 eV/Å. The charges from −2 to +2 were tried. The screened hybrid is a single point on HSE06's structure. It is r²SCAN with a share of exact exchange that follows the sheet's calculated screening, from 8% at short range to 100% at long range. Spin–orbit coupling is only in the values that name it, which are single points with any moment along the normal. Each listed charge's lowest state in the main cell was tested by our DFT code's search for lower electronic states. A charged cell is corrected to a lone defect by our own form of the dielectric-slab correction (after Komsa and others, Phys. Rev. X 4, 031044), with r²SCAN+rVV10's static polarisabilities and the far atoms' potentials.", "lab_check_and_known_error": "This kind missed its lab check for levels, sites and ionisation energies, and passed it for the type of doping. The levels were measured by tunnelling in Mo and W dichalcogenides on substrates, while these sheets are free, and are themselves uncertain by 0.1 to 0.35 eV. With spin–orbit shifts added, HSE06's one-electron levels missed 21 measured depths by 0.30 eV on average (14% of the gap, against a mark of 10%), mostly by being shallower, and ordered 87% of clearly different pairs rightly. Its charge transition levels missed 12 by 0.29 eV (15%), the screened hybrid's by 0.27 (14%), and both ordered only 55% rightly. HSE06 had the measured type of doping in 24 of 26 cases, and the site, shape or spin in 10 of 14, some of them measured on thicker crystals, and two hosts' ionisation energies missed by 3% on average. Before doubtful measurements were set aside those were 25 of 29, 10 of 15 and, for three hosts, 6%. No formation energy was checked against a measurement. In r²SCAN+rVV10, and mostly in Mo and W dichalcogenides, a cell about twice as large moved formation energies and levels by 0.02 eV on average (under 1% of the mean energy or gap), though a shallow carrier's can move by 0.2. In that functional VASP repeated 49 formation energies to 0.02 eV on average (0.7% of their mean size), and 99 levels to under 0.01 eV (0.3% of the gap). In 59 cases from across this kind, a search with three times the starts found an HSE06 state that was over 0.1 eV lower (4% of a typical gap) at 10 of 195 charges, by up to 0.85 eV, though at none in a Mo or W dichalcogenide.", "definitions": "A defect counts as named while its guests stay near their sites and no other atom leaves its own by most of a bond. Other defects of the same atoms, such as swaps, weren't searched in full. Charge transition levels are thermodynamic, between the lowest shapes and spins found at each charge, and include the weakly screened energy of charging a sheet in vacuum. Of the band gaps, only the screened hybrid's and G₀W₀'s have that energy too, so a level just beyond another method's edge (a negative depth) can be inside a free sheet's gap. The screened hybrid's depths can be a few tenths of an eV too large, as its gap is mostly wider than G₀W₀'s and lacks spin–orbit coupling. A substrate or a dielectric would narrow the gap, and make donors and acceptors shallower. A carrier spreads over the cell if its mean weight on the outer half of the atoms is over 60% of that on all. A charge that is only such a carrier isn't counted, and a method that doesn't hold a charge has no value for its levels. A defect that is positive at mid-gap acts as a donor, and one that is negative as an acceptor, while a neutral one may still be a deep trap. There two charges are given where a level lies within 0.1 eV, and a neutral defect's spread carrier counts as given up. The screening length is 2π times the in-plane polarisability. One-electron levels are Kohn–Sham eigenvalues above that method's valence band, aligned by the far atoms with no charge correction. They're among the ten bands on either side of the last filled one, less those that spread over the cell. Without spin or spin–orbit coupling each holds two electrons. HSE06's solid reservoirs have r²SCAN+rVV10's cells, which are scaled to its own minimum unless they hold layers, chains or molecules. In a limit that is rich in one of the host's elements, the monolayer sets the other's, and no further compound is considered. A method in which the monolayer is unstable against its elements has no such limits. Heights count from the bent sheet, and nearest atoms are in Å from the defect's middle, with z along the normal. Moments are Hirshfeld's. A small v is a vacancy.", "notes": ["v_Ge–v_Se(across)(+2) bends or strains the whole cell, so its energy depends on the cell's size.", "v_Ge–v_Se(across)(+2) fits the model of its charge poorly, so its correction is less sure.", "v_Ge–v_Se(across)(-2) fits the model of its charge poorly, so its correction is less sure.", "At the charge +1, HSE06 didn't hold a further hole at the defect.", "At the charge -2 the atoms ended as another defect than HSE06's, or didn't settle, in rev-vdW-DF2, so those values are left out.", "In the screened hybrid the charge +2 is stable over less than 0.15 eV, which is within the method's error.", "In the screened hybrid the charge -2 is stable over less than 0.15 eV, which is within the method's error."], "host_values": {"lattice_constants_Å": {"HSE06": [3.798, 4.605], "r²SCAN+rVV10": [3.765, 4.633], "rev-vdW-DF2": [3.96, 4.285]}, "bonds_in_HSE06_Å": {"Ge–Se": [2.52, 2.57]}, "band_gap_eV": {"HSE06": 1.91, "r²SCAN+rVV10": 1.61, "rev-vdW-DF2": 1.19, "r²SCAN+rVV10 with spin–orbit coupling": 1.57, "G₀W₀ from r²SCAN, on HSE06's structure": 2.65}, "valence_band_from_the_vacuum_eV": {"HSE06": -5.12, "r²SCAN+rVV10": -4.99, "rev-vdW-DF2": -4.71, "r²SCAN+rVV10 with spin–orbit coupling": -4.97}, "static_screening_length_in_r²SCAN+rVV10_Å": 46.0, "carriers_trapped_by_the_perfect_sheet": {"about": "In the same cells and methods, the sheet with no defect was searched for a pair of holes or of electrons that traps itself, from joined atoms and broken bonds, and in HSE06 for a single carrier, from a few distortions. A positive depth means that they are lower trapped than in the band, and a negative one that the state is metastable. No barrier to trapping was calculated, and none of this was checked against a measurement.", "states": [{"carriers": "an electron", "structure_in_HSE06": "No bond is made or broken. The largest moment is 0.23 μB, on Ge.", "transition": "(0/-1)", "below_the_conduction_band_eV": {"HSE06": -0.34}}, {"carriers": "two electrons", "structure_in_HSE06": "Of the host's atoms, these have drawn together: Ge–Ge from 3.94 to 2.61 Å, Ge–Se from 3.45 to 2.61 Å and Ge–Se from 3.45 to 2.74 Å. Of the host's atoms, these have drawn apart: Ge–Se from 2.57 to 3.12 Å, Ge–Se from 2.57 to 3.16 Å and Ge–Se from 2.57 to 3.47 Å. The sheet bends by 0.3 Å across the cell.", "transition": "(0/-2)", "below_the_conduction_band_eV": {"HSE06": -0.17, "r²SCAN+rVV10": -0.33}}]}, "formation_energy_eV_per_formula_unit": {"HSE06": -0.36, "r²SCAN+rVV10": -0.17, "rev-vdW-DF2": -0.29}}, "formation_energy_when_neutral_eV": {"from diamond-structure Ge and solid Se (P3_121)": {"HSE06": 1.52, "r²SCAN+rVV10": 1.58, "rev-vdW-DF2": 1.45}, "Ge-rich": {"HSE06": 1.16, "r²SCAN+rVV10": 1.42, "rev-vdW-DF2": 1.15}, "Se-rich": {"HSE06": 1.16, "r²SCAN+rVV10": 1.42, "rev-vdW-DF2": 1.15}}, "energy_to_part_it_into_its_two_neutral_defects_eV": {"HSE06": 1.2, "r²SCAN+rVV10": 1.15, "rev-vdW-DF2": 1.53}, "charge_with_the_Fermi_level_at_mid_gap": {"HSE06": "0", "r²SCAN+rVV10": "0", "rev-vdW-DF2": "0"}, "charge_transition_levels": [{"transition": "(+2/0)", "caution": "Some of these results are doubtful; see the notes after them.", "from_the_vacuum_eV": {"HSE06": -5.36, "r²SCAN+rVV10": -5.46, "r²SCAN+rVV10 with spin–orbit coupling": -5.45}, "above_the_valence_band_eV": {"HSE06": -0.24, "r²SCAN+rVV10": -0.47, "r²SCAN+rVV10 with spin–orbit coupling": -0.48}, "below_the_conduction_band_eV": {"HSE06": 2.15, "r²SCAN+rVV10": 2.07, "r²SCAN+rVV10 with spin–orbit coupling": 2.05}, "notes_on_the_results": {"caution": ["In the screened hybrid the two carriers come together (negative U), as no stable state was found at the charge +1."]}}, {"transition": "(0/-1)", "from_the_vacuum_eV": {"HSE06": -3.66, "r²SCAN+rVV10": -3.81, "rev-vdW-DF2": -3.63, "r²SCAN+rVV10 with spin–orbit coupling": -3.81}, "above_the_valence_band_eV": {"HSE06": 1.45, "r²SCAN+rVV10": 1.18, "rev-vdW-DF2": 1.08, "r²SCAN+rVV10 with spin–orbit coupling": 1.16}, "below_the_conduction_band_eV": {"HSE06": 0.46, "r²SCAN+rVV10": 0.43, "rev-vdW-DF2": 0.1, "r²SCAN+rVV10 with spin–orbit coupling": 0.41}}, {"transition": "(-1/-2)", "from_the_vacuum_eV": {"HSE06": -3.13, "r²SCAN+rVV10": -3.16, "r²SCAN+rVV10 with spin–orbit coupling": -3.16}, "above_the_valence_band_eV": {"HSE06": 1.98, "r²SCAN+rVV10": 1.83, "r²SCAN+rVV10 with spin–orbit coupling": 1.81}, "below_the_conduction_band_eV": {"HSE06": -0.08, "r²SCAN+rVV10": -0.22, "r²SCAN+rVV10 with spin–orbit coupling": -0.24}, "notes_on_the_results": {"caution": ["In HSE06 and the screened hybrid the perfect sheet's own level for trapped electrons is deeper than this one or within 0.2 eV of it, so in this step the defect holds them little better, if at all."]}}], "agreement_of_the_methods": "HSE06, r²SCAN+rVV10 and rev-vdW-DF2 agree on the sign of the formation energy from the elements, and span 0.13 eV, or 8% of the largest. HSE06, screened hybrid, r²SCAN+rVV10 and rev-vdW-DF2 agree on its charge at mid-gap. From the vacuum, the 3 functionals' (+2/0) levels span 0.12 eV, or 6% of HSE06's gap. From the vacuum, the 4 functionals' (0/-1) levels span 0.18 eV, or 9% of HSE06's gap. From the vacuum, the 3 functionals' (-1/-2) levels span 0.03 eV, or 2% of HSE06's gap.", "states": [{"charge": 2, "method": "HSE06", "net_spin_μB": 0, "structure": "One Se lies 0.40 Å outwards and 1.01 Å sideways from a site of Se, with 3 Ge at 2.40, 2.60 and 2.76 Å. One Ge lies 0.66 Å inwards and 1.15 Å sideways from a site of Ge, with 3 Se at 2.54 (×2) and 2.60 Å. A site of Ge is empty. A site of Se is empty. The sheet bends by 0.3 Å across the cell.", "Bader_charges_e": ["Se -0.60", "Ge +0.70"], "one_electron_levels_in_the_gap_eV": {"HSE06": ["1.40: empty, 58% on Se, 42% on Ge"], "r²SCAN+rVV10 with spin–orbit coupling": ["0.86 (×2): empty", "1.21 (×2): empty"]}, "charge_correction_eV": 2.16, "nearest_atoms": ["Se -2.66 -2.86 1.40", "Ge 1.19 0.98 -0.58", "Se 1.29 -1.32 0.62", "Ge -1.94 -2.48 -1.07", "Ge -3.72 -4.82 0.48", "Se 3.57 0.38 -1.27", "Se 1.74 2.39 1.45", "Ge -4.05 -0.48 1.30", "Ge -2.18 2.24 -1.07", "Ge 3.58 -0.23 1.17", "Se -1.98 2.41 1.37", "Se -0.06 4.72 -0.97", "Ge 0.00 -4.82 1.12", "Ge 1.71 -2.49 -1.64", "Se 3.63 4.81 -1.03", "Se -6.03 -1.99 1.01", "Se -3.89 -4.05 -1.75", "Se -2.00 -6.45 0.92", "Ge 5.45 2.16 -1.29", "Se -3.89 0.31 -1.10", "Se -0.13 -4.26 -1.33"]}, {"charge": 0, "method": "HSE06", "net_spin_μB": 0, "structure": "One Ge lies 0.72 Å inwards and 1.23 Å sideways from a site of Ge, with 3 Se at 2.54, 2.56 and 2.58 Å. A site of Ge is empty, and around it Se–Se is 3.75 Å, against 3.80 Å in the perfect sheet. A site of Se is empty. The sheet bends by 0.2 Å across the cell.", "Bader_charges_e": ["Ge +0.70"], "one_electron_levels_in_the_gap_eV": {"HSE06": [], "r²SCAN+rVV10 with spin–orbit coupling": []}, "nearest_atoms": ["Ge 0.61 0.15 -0.48", "Se 0.86 -2.07 0.82", "Se 1.09 1.71 1.47", "Se 3.03 -0.33 -1.19", "Se -2.80 -2.82 1.17", "Ge -2.95 1.60 -1.06", "Ge 3.09 -0.94 1.25", "Se -0.74 4.05 -0.97", "Se -2.69 1.78 1.39", "Ge 1.04 -3.20 -1.47", "Ge -2.78 -3.23 -1.24", "Se 2.95 4.13 -1.01", "Ge -4.61 -1.15 1.35", "Se -4.65 -0.26 -1.08", "Ge 4.88 1.46 -1.23"]}, {"charge": -1, "method": "HSE06", "net_spin_μB": 1, "structure": "One Ge lies 0.43 Å inwards and 1.30 Å sideways from a site of Se, with 3 Se at 2.55, 2.58 and 2.87 Å. From it, that site's other neighbours are 1 Ge at 3.02 Å. A site of Ge is empty, and around it Se–Se is 3.75 Å, against 3.80 Å in the perfect sheet. A site of Ge is empty, and around it Se–Se is 3.98 Å, against 3.79 Å in the perfect sheet. The sheet bends by 0.3 Å across the cell.", "largest_moments_μB": ["Ge 0.45", "Ge 0.19", "Se 0.08"], "Bader_charges_e": ["Ge +0.61"], "one_electron_levels_in_the_gap_eV": {"HSE06": ["0.58: up, filled, 69% on Ge, 31% on Se", "1.63: down, empty, 72% on Ge, 28% on Se"], "r²SCAN+rVV10 with spin–orbit coupling": ["0.53: filled", "1.28: empty"]}, "charge_correction_eV": 0.59, "nearest_atoms": ["Ge 0.43 0.08 -0.70", "Se 0.82 -2.06 0.69", "Ge -2.42 1.08 -0.87", "Se 1.02 1.65 1.23", "Se 3.16 -0.43 -1.40", "Se -2.73 -3.05 1.43", "Ge 3.08 -0.87 1.03", "Se 2.98 4.09 -1.15", "Ge 1.06 -3.23 -1.56", "Se -0.80 4.09 -0.99", "Ge -2.66 -3.23 -1.02", "Se -2.69 1.90 1.46", "Se -4.43 -0.51 -0.87", "Ge 2.93 3.39 1.26", "Ge -4.50 -1.29 1.55", "Ge 4.99 1.29 -1.39"]}, {"charge": -2, "method": "HSE06", "net_spin_μB": 0, "structure": "One Ge lies 0.35 Å inwards and 0.83 Å sideways from a site of Se, with 2 Se at 2.59 and 2.65 Å and 1 Ge at 2.66 Å. A site of Ge is empty, and around it Se–Se is 3.70 Å, against 3.80 Å in the perfect sheet. A site of Ge is empty, and around it Se–Se is 4.27 Å, against 3.79 Å in the perfect sheet. The sheet bends by 0.5 Å across the cell.", "Bader_charges_e": ["Ge +0.35"], "one_electron_levels_in_the_gap_eV": {"HSE06": ["0.75: filled, 76% on Ge, 24% on Se"], "r²SCAN+rVV10 with spin–orbit coupling": ["0.75 (×2): filled"]}, "charge_correction_eV": 2.32, "nearest_atoms": ["Ge -0.13 -0.16 -0.86", "Se 0.61 -2.22 0.63", "Se 0.78 1.51 0.89", "Ge -2.54 0.97 -0.85", "Se -2.83 -3.22 1.54", "Se 3.19 -0.82 -1.74", "Ge 0.86 -3.28 -1.61", "Se 2.84 4.02 -1.33", "Ge -2.75 -3.33 -0.92", "Ge 2.85 -0.95 0.71", "Se -0.96 4.07 -1.09", "Ge 2.74 3.16 1.02", "Se -2.81 1.88 1.47", "Se -4.50 -0.69 -0.79", "Ge -4.60 -1.44 1.63", "Ge -0.82 3.42 1.37"]}], "lowest_neutral_shapes_of_the_search": [{"method": "r²SCAN+rVV10, roughly, in the small cell", "above_the_lowest_eV": 0.0, "net_spin_μB": 0, "structure": "One Ge lies 0.73 Å inwards and 1.20 Å sideways from a site of Ge, with 3 Se at 2.56 (×2) and 2.60 Å. A site of Ge is empty, and around it Se–Se is 3.66 Å, against 3.77 Å in the perfect sheet. A site of Se is empty."}, {"method": "r²SCAN+rVV10, roughly, in the small cell", "above_the_lowest_eV": 0.32, "net_spin_μB": 0, "structure": "A site of Ge is empty, and around it Se–Se is 3.70 Å, against 3.77 Å in the perfect sheet. A site of Se is empty, and around it Ge–Ge is 4.17 Å, against 3.77 Å in the perfect sheet. The two sites are 2.53 Å apart."}], "run_times": ["r²SCAN+rVV10 single point in our DFT code (48 atoms): 20 s on 4 vCPUs (AMD EPYC).", "r²SCAN+rVV10 rough relaxations of the search, up to eight in turn, in our DFT code, 15 runs (46 atoms): 80 to 1,241 s each on 4 vCPUs (AMD EPYC 9755).", "relaxations with a learned potential, and not DFT (46 atoms): 5 s on one shared H100.", "r²SCAN+rVV10 single point in our DFT code, 6 runs (98 to 100 atoms): 39 to 173 s each on 16 vCPUs (AMD EPYC, AMD EPYC 9755).", "r²SCAN+rVV10 relaxation in our DFT code, 9 runs (98 atoms): 194 to 495 s each on 16 vCPUs (AMD EPYC 9755).", "HSE06 single point in our DFT code (100 atoms): 10 s on one H200.", "HSE06 relaxation in our DFT code, 12 runs (98 atoms): 14 to 27 s each on one H100.", "HSE06 search for a lower electronic state in our DFT code, 4 runs (98 atoms): 35 to 50 s each on one H100.", "r²SCAN+rVV10 search for a lower electronic state in our DFT code, 4 runs (98 atoms): 272 to 483 s each on 16 vCPUs (AMD EPYC 9755).", "screened hybrid single point in our DFT code (100 atoms): 30 s on one H200.", "screened hybrid single point with a search for a lower electronic state in our DFT code, 4 runs (98 atoms): 42 to 100 s each on one H100.", "rev-vdW-DF2 single point in our DFT code (100 atoms): 35 s on 16 vCPUs (AMD EPYC).", "rev-vdW-DF2 relaxation with a search for a lower electronic state in our DFT code, 4 runs (98 atoms): 171 to 404 s each on 16 vCPUs (AMD EPYC 9755).", "r²SCAN+rVV10 spin–orbit single point in our DFT code (100 atoms): 13 s on one H200.", "r²SCAN+rVV10 spin–orbit single point with a search for a lower electronic state in our DFT code, 4 runs (98 atoms): 13 to 35 s each on one H100."]}